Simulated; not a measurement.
{"fragment": "dmap", "formula": "C5H12NO", "abbreviations": {"dmap": "1-dimethylamino-2-propoxide, C5H12NO"}, "face": "θ-CuAl₂(001)", "about": "Part of a network of reactions for the thermal atomic layer deposition of CuAl2 on itself. The slab was cut from the crystal at rev-vdW-DF2's lattice (a = 6.044, c = 4.870 Å), and is 7.1 Å thick, with its lowest 55% of atoms held and Al outermost. In rev-vdW-DF2 it had the lowest surface energy of 29 endings of 9 low-index faces that aren't polar, each in its smallest cell, at chemical potentials midway between those of the film's equilibria with its two neighbouring solids. In rev-vdW-DF2's tests of this slab with Cl, CO and an adatom, a finer k-mesh than the energies' moved an energy of adsorption by up to 0.07 eV (5.8%), a wider cell (where the site was the same) by 0.02 eV (1.8%), and more held layers by 0.10 eV (8.0%), where the percentages are of those energies' mean size. The film is taken to be this form of the crystal, though it may grow in another, or be amorphous.", "method": "Plane-wave PAW DFT. rev-vdW-DF2 made the structures and vibrations, from starts that learned potentials proposed, and r²SCAN+rVV10, optB88-vdW and RPBE are single points on those structures. optB88-vdW is close kin to rev-vdW-DF2, so their agreement shows little, and RPBE has no dispersion, so it binds large fragments too weakly. A star marks what is adsorbed. Each fragment is alone in its cell on a clean face, where a film that grows is crowded and rough. Energies are electronic, with no zero-point energy unless they say so. The slab is Al64Cu24, with its lowest 48 atoms held, in a cell of 1.46 nm² by 25 Å, with a dipole correction. Its k-mesh is 3×3 for structures and 3×3 for energies, which are extrapolated from a Gaussian smearing of 0.2 eV. Each energy had a search for lower electronic states. rev-vdW-DF2's also tested for a magnet, and the other methods have spin only where it found one. Free molecules and solids were relaxed in rev-vdW-DF2 too, in cells and meshes of their own, and each method has one cutoff for them and the slab. Atoms count as bonded within 1.22 times the sum of their covalent radii plus 0.1 Å, and hollows of different stacking aren't told apart. Wavenumbers are with the slab held still, so by the reduced mass the stretch of a bond to one of its atoms is too low, by up to about half where that atom is much the lighter.", "search": "The learned potential PET-MAD relaxed 112 starts, which were made by docking it at random sites. It then tried 96 changes to the lowest. Another learned potential relaxed 144 more starts. DFT relaxed 3 of the proposed structures.", "known_errors": ["Against 9 binding energies of H, O and small molecules on Ru, Rh and Ir, derived from measurements, the mean absolute error was 0.33 eV (29% of the mean size) in rev-vdW-DF2, 0.49 (43%) in r²SCAN+rVV10, 0.33 (29%) in optB88-vdW and 0.29 (25%) in RPBE. In rev-vdW-DF2, all of them were too strong. RPBE's error is mostly that of NH₃ and two alkanes, which it binds too weakly or not at all. In rev-vdW-DF2, 7 differences between them of over 0.2 eV (0.61 on average) were 25% off, and 100% had the right sign. So rev-vdW-DF2 missed our pass mark (0.2 eV and 25%, with differences under 50% off and 85% right in sign). Trends between faces are barely tested. No measured case had a halogen, a precursor or a large ligand, or was on Mo or a compound.", "A random 75 early fragments were searched again, about three times as hard and from another seed. In rev-vdW-DF2 that found a state over 0.1 eV lower (3% of a mean formation energy) in 6 of them, by at most 0.8 eV. The larger ones among them had had about 50 to 65 starts on PET-MAD, where later ones have 112."], "first_starts_that_became_something_else_on_PET-MAD": {"CH3N(CH3)CH2C(CH3)O* + H*": 7, "CH3N(CH2)CH3* + CH3CHO*": 1}, "formation_energy_eV": {"reaction": "5 CH4(g) + H2O(g) + NH3(g) → dmap* + 6.5 H2(g)", "rev-vdW-DF2": 2.07, "r²SCAN+rVV10": 2.34, "optB88-vdW": 1.87, "RPBE": 4.5, "range": "2.63 eV, 98% of their mean size (0.47 eV without RPBE)", "signs": "agree"}, "in_rev-vdW-DF2": {"bonded": "O to 2 Al; N to 1 Al", "bonds_to_the_slab_Å": {"O7–Al(s)": [1.86, 1.94], "N11–Al(s)": [2.21]}, "own_bonds_Å": {"C1–C5": 1.52, "C5–O7": 1.45, "C5–C8": 1.52, "C8–N11": 1.48, "N11–C12": 1.49, "N11–C16": 1.48}, "bader_charge_e": -1.05, "bader_charges_e": {"C1": 0.0, "C5": 0.47, "O7": -1.46, "C8": 0.3, "N11": -1.09, "C12": 0.28, "C16": 0.28}, "work_function_eV": {"clean": 4.06, "with_it": 2.97}, "largest_move_of_a_slab_atom_Å": 0.72, "wavenumbers_cm-1": "49 56 103 144 159 170 193 199 254 266 281 318 353 422 463 492 498 587 818 849 914 926 988 997 1049 1065 1078 1121 1161 1174 1223 1262 1295 1319 1362 1366 1384 1408 1422 1426 1429 1438 1439 1444 1450 2883 2906 2909 2914 2926 2969 2992 2992 2993 3007 3025 3026", "poses_and_their_eV_above_it_on_the_structures_mesh": [["O to 2 Al; N to 1 Al", 0.0], ["O to 2 Al; N to 1 Al", 0.08], ["O to 2 Al; N to 1 Al", 0.17]], "structure_Å": "C1 0.00 0.00 2.97; H2 -0.76 0.76 2.75; H3 0.21 0.01 4.06; H4 0.93 0.28 2.46; C5 -0.47 -1.38 2.55; H6 0.33 -2.12 2.75; O7 -0.79 -1.43 1.14; C8 -1.76 -1.77 3.25; H9 -2.49 -0.97 3.10; H10 -1.60 -1.91 4.34; N11 -2.32 -3.01 2.65; C12 -1.53 -4.19 3.08; H13 -1.99 -5.10 2.66; H14 -0.50 -4.13 2.71; H15 -1.53 -4.26 4.19; C16 -3.71 -3.17 3.13; H17 -4.13 -4.10 2.72; H18 -3.73 -3.20 4.23; H19 -4.32 -2.32 2.77; Al(s) -2.06 -2.73 0.47; Al(s) 0.12 -0.56 -0.23"}, "run_times": ["a search for a fragment's poses with the learned potential PET-MAD (107 atoms): 994 s on 16 vCPUs (AMD EPYC).", "relaxations with a learned potential, and not DFT (107 atoms): 38 s on one shared H100.", "rev-vdW-DF2 relaxation of a slab, 4 runs (88 to 107 atoms): 45 to 410 s each on 16 vCPUs (AMD EPYC).", "rev-vdW-DF2 single point on a slab, with a search for lower electronic states, 3 runs (88 to 107 atoms): 29 to 321 s each on 16 vCPUs (AMD EPYC).", "r²SCAN+rVV10 single point on a slab, with a search for lower electronic states, 2 runs (88 to 107 atoms): 112 to 227 s each on 16 vCPUs (AMD EPYC).", "optB88-vdW single point on a slab, with a search for lower electronic states, 2 runs (88 to 107 atoms): 32 to 43 s each on 16 vCPUs (AMD EPYC).", "RPBE single point on a slab, with a search for lower electronic states, 2 runs (88 to 107 atoms): 34 to 54 s each on 16 vCPUs (AMD EPYC).", "rev-vdW-DF2 force constants of an adsorbate by finite differences in the DFT code, 4 runs (107 atoms): 662 to 858 s each on 16 vCPUs (AMD EPYC)."]}